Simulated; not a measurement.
{"what": "Modifying a surface, as before an etch: H replaced by I, on Si₀.₅Ge₀.₅(100)-(2×1), with one H on each dimer atom", "coverage": "6 exchanges in the cell, which is 4.9 per nm², or 3/4 for each (1×1) cell of the unreconstructed face", "series": "The coverage changes, through 1, 2, 4, 6 and 8 in the cell.", "method": "Plane-wave PAW DFT in our DFT code, with a smooth cutoff centred on 570 eV, a Γ-centred 3×3 mesh, a dipole correction, and Gaussian smearing of 0.02 eV, extrapolated to zero. Slabs and gases were relaxed in r²SCAN+rVV10. RPBE, rev-vdW-DF2 and HSE06 are single points on the r²SCAN+rVV10 structures and lattice, and of those only rev-vdW-DF2 has dispersion. The cell keeps the untreated lattice, so a modified layer can be strained. Energies have no zero-point, thermal or spin–orbit terms, and none is a barrier. Each slab's energy had a search for lower electronic states, spin-polarised ones included (a lighter one in HSE06). Each gas is the lowest of a few shapes, in each functional's own lowest spin, which needn't be the measured ground state.", "starting_surface": "Ge₂₈H₂₄Si₂₈, over 122.5 Å². The slab was cut from the bulk crystal, with 7 atomic layers and an H-capped back. The lowest 2 layers and their H are held. The alloy is one random arrangement, with each layer half Ge and every dimer Si–Ge, whereas Ge gathers at a real face.", "search": "Basin hopping with short anneals, on the learned potentials PET-MAD-XS and PET-MAD-S (1.6), which have no spin, tried 5,688 structures, with the added atoms on the surface, in its bonds and beneath it. The lowest structures with other added elements were also tried here, first on a learned potential. The surface's own atoms could move, but none was added or lost beyond the exchange, which fixes only the net composition. A structure didn't count if a molecule had come off (but for a hydride that hydrogen bonds hold), if two like added atoms had bonded, if one lay among the held atoms, or if it stood over 6 Å above the starting top. Nor did a plain overlayer beneath which Si and Ge had changed places, though in r²SCAN+rVV10 two such exchanges together lowered the bare face's mean reaction energies with H, F, Cl and Br by 1 to 14% (0.06 to 0.77 eV a cell). DFT calculated 16 of them and relaxed 13, with PET-MAD-S choosing the optimiser's steps. The lowest in this cell needn't be the real surface's form, nor one that it can reach.", "known_errors": "This kind's check against measurements passed for structures, and missed for energies and levels. In r²SCAN+rVV10, 25 bond lengths of adatoms on metals, Si and Ge were off by a mean 1.3% (0.03 Å), and the commonest site was right in all 30 layers, though for I on Ni(100) the lowest structure was a rebuilt one, and not the measured overlayer. It overbound H, O, Cl and I on metals by a mean 12% of the bond to the free atom (0.41 eV in 14 cases, against a mark of 8%), and by 28% in the four with a halogen. On those 14, rev-vdW-DF2 erred by 12% and RPBE by 5%. They take the lowest calculated coverage, which can be below the measured one. In r²SCAN+rVV10, eight changes of a work function, ionisation energy or electron affinity were off by a mean 38% (0.51 eV, against a mark of 25%), and 11 of 12 measured signs were right. The largest error was 87% (2.6 eV), for O on diamond, where the search found a rebuilt layer that the real surface needn't have. No binding energy was checked on a semiconductor. Against nine measured enthalpies of reactions among main-group gases, the bare electronic energies were off by a mean 2% (0.16 eV) in r²SCAN+rVV10, 8% in RPBE, 5% in rev-vdW-DF2 and 2% in HSE06. Against four of tungsten's fluorides, which also lack spin–orbit coupling, r²SCAN+rVV10 overbound by a mean 7% (0.9 eV). Removal energies haven't been checked against measurements, and aren't etch rates. They can jump by several eV between coverages, with how well the hole heals. Of about 1,600 whose remaining atoms another calculation also reached, a fifth were over 10% lower with the rest in its lowest known form. RPBE's removal energies can be far below the others'. In one test each on Si, TiN and HfO₂, relaxing the slabs in RPBE at its own volume raised them by 1, 5 and 19% (up to 0.65 eV), which closed under a fifth of that difference. A second search, twice as hard and from another seed, ended over 0.05 eV a cell above or below the first in 3 of 78 plain overlayers, and in 33 of 76 rebuilt layers. Those 33 differed by a median 3% of the mean reaction energy (0.04 eV), and four by over 10%. On the same structures and one k-point, VASP differed from our DFT code by a mean 0.7% in both 173 reaction energies (0.01 eV) and 100 removal energies (0.03 eV).", "lowest_structure_in_r²SCAN+rVV10": "The added atoms lie on the surface, and break none of its back bonds.", "reaction_energies_eV (negative is downhill)": [{"reaction": "H(surface) + HI(g) → I(surface) + H₂(g)", "mean_from_the_starting_surface": {"r²SCAN+rVV10": -0.93, "RPBE": -0.61, "rev-vdW-DF2": -0.94, "HSE06": -0.67}, "methods_on_its_sign": "they agree", "mean_from_4_to_6_in_the_cell": {"r²SCAN+rVV10": -0.81, "RPBE": -0.36, "rev-vdW-DF2": -0.79, "HSE06": -0.5}}, {"reaction": "H(surface) + 1/2 I₂(g) → I(surface) + 1/2 H₂(g)", "mean_from_the_starting_surface": {"r²SCAN+rVV10": -0.98, "RPBE": -0.64, "rev-vdW-DF2": -0.95, "HSE06": -0.74}, "methods_on_its_sign": "they agree"}], "taking_off_an_atom": {"about": "The energy to take one atom of the surface into the gas, alone or with ligands from within 5 Å. PET-MAD-S ranked up to 12 unlike atoms that have enough within that reach, mostly with only their own and the nearest others, and DFT relaxed what the easiest of those left behind. That had no further search, so each value is an upper bound on its reaction's energy in this cell. A lone atom was taken from a modified site. Bonds and moves are net changes, since a like atom can drop into the hole. Only these products were tried.", "from_this_surface": [{"leaves_as": "SiI(g)", "its_unpaired_electrons_in_r²SCAN+rVV10": 1, "energy_eV": {"r²SCAN+rVV10": 5.45, "RPBE": 3.88, "rev-vdW-DF2": 4.77, "HSE06": 5.08}, "methods_on_the_sign": "they agree", "bonds_cut": {"Ge–Si": 3}, "its_ligands": "It had 1 of its 1 ligand already.", "atoms_tried": 7, "largest_move_of_the_rest_Å": 0.82}, {"leaves_as": "GeI(g)", "its_unpaired_electrons_in_r²SCAN+rVV10": 1, "energy_eV": {"r²SCAN+rVV10": 4.89, "RPBE": 3.24, "rev-vdW-DF2": 4.22, "HSE06": 4.48}, "methods_on_the_sign": "they agree", "bonds_cut": {"Ge–Si": 3, "Ge–I": 1, "Si–I": 1}, "net_bonds_gained_by_the_rest": {"Si–Si": 2, "Si–I": 1, "Ge–Si": -2}, "its_ligands": "It had 1 of its 1 ligand, but by the net change it left 1 of those behind, and took 1 from other atoms.", "atoms_tried": 7, "largest_move_of_the_rest_Å": 2.81}, {"leaves_as": "SiI₄(g)", "its_unpaired_electrons_in_r²SCAN+rVV10": 0, "energy_eV": {"r²SCAN+rVV10": 5.09, "RPBE": 2.57, "rev-vdW-DF2": 4.21, "HSE06": 4.16}, "methods_on_the_sign": "they agree", "bonds_cut": {"Ge–Si": 3, "Ge–I": 3}, "its_ligands": "It had 1 of its 4 ligands, and took 3 from other atoms.", "atoms_tried": 3, "largest_move_of_the_rest_Å": 0.61}], "from_the_starting_surface": [{"leaves_as": "SiH(g)", "its_unpaired_electrons_in_r²SCAN+rVV10": 1, "energy_eV": {"r²SCAN+rVV10": 6.18, "RPBE": 5.19, "rev-vdW-DF2": 5.57, "HSE06": 5.98}, "methods_on_the_sign": "they agree", "bonds_cut": {"Ge–Si": 2, "Si–Si": 1, "Si–H": 1, "Ge–H": 1}, "net_bonds_gained_by_the_rest": {"Si–H": 1}, "its_ligands": "It had 1 of its 1 ligand, but by the net change it left 1 of those behind, and took 1 from other atoms.", "atoms_tried": 10, "largest_move_of_the_rest_Å": 1.93}, {"leaves_as": "GeH(g)", "its_unpaired_electrons_in_r²SCAN+rVV10": 1, "energy_eV": {"r²SCAN+rVV10": 5.93, "RPBE": 4.78, "rev-vdW-DF2": 5.34, "HSE06": 5.79}, "methods_on_the_sign": "they agree", "bonds_cut": {"Ge–Ge": 2, "Ge–Si": 1}, "its_ligands": "It had 1 of its 1 ligand already.", "atoms_tried": 10, "largest_move_of_the_rest_Å": 1.14, "with_the_rest_in_its_lowest_known_form": {"about": "Another calculation reached a lower structure of the remaining atoms, from another starting surface on the same held atoms. Getting there from this one may take several hops, which weren't calculated.", "energy_eV": {"r²SCAN+rVV10": 5.74, "RPBE": 4.57, "rev-vdW-DF2": 5.11, "HSE06": 5.59}}}]}, "the_modified_layer": {"about": "All in r²SCAN+rVV10, as means over each group. For the surface's own atoms, two numbers are the values before and after the modification. Bonds are judged by distance. A back bond joins two of the starting surface's atoms, other than H and terminal groups, and counts as broken once it's 25% longer or another atom has gone into it. ICOHP (more negative for a stronger covalent bond, and not a bond energy) and the bond order ICOBI come from our DFT code's own, still provisional projection, and compare only between bonds of the same elements. Bader's charges are left out where their basins are in doubt. Löwdin's depend on the projection, and show only trends.", "added_atoms": [{"atoms": "4 I, bonded to 1 Ge", "height_over_those_Å": 2.36, "Bader_charge_e": -0.32, "Löwdin_charge_e": -0.08, "I–Ge": {"length_Å": 2.538, "ICOHP_eV": -5.04, "ICOBI": 0.94}}, {"atoms": "2 I, bonded to 1 Si", "height_over_those_Å": 2.33, "Bader_charge_e": -0.52, "Löwdin_charge_e": -0.02, "I–Si": {"length_Å": 2.436, "ICOHP_eV": -5.79, "ICOBI": 1.0}}], "lowest_and_highest_added_atom_over_the_starting_top_Å": [0.73, 0.95], "mean_distance_to_the_nearest_like_added_atom_Å": {"I": 4.16}, "the_surface's_atoms": [{"atoms": "4 Ge, bonded to 1 I of the added atoms", "rise_Å": -0.03, "Bader_charge_e": [0.14, 0.1], "change_of_Löwdin_charge_e": 0.04, "back_bonds_an_atom": {"before": 3.0, "kept": 3.0}, "kept_back_bonds": {"to": "Ge, Si", "length_Å": [2.431, 2.437], "ICOHP_eV": [-5.16, -5.06], "ICOBI": [0.913, 0.865]}}, {"atoms": "2 Si, bonded to 1 I of the added atoms", "rise_Å": 0.04, "Bader_charge_e": [0.91, 0.71], "change_of_Löwdin_charge_e": 0.02, "back_bonds_an_atom": {"before": 3.0, "kept": 3.0}, "kept_back_bonds": {"to": "Ge, Si", "length_Å": [2.404, 2.416], "ICOHP_eV": [-5.31, -5.14], "ICOBI": [0.922, 0.863]}}], "broken_back_bonds_in_the_cell": 0}, "levels_eV": {"about": "The edges are the highest filled and lowest empty levels on the mesh, from the vacuum over the top face. The whole slab's are often states of its untreated back, so the upper half's take only levels with a third or more of their weight above about the starting slab's middle, and can jump by 1 eV or more as a level crosses that share. They are a thin slab's, which may be surface states, and aren't the bulk's ionisation energy or electron affinity.", "edges": {"r²SCAN+rVV10": {"before": {"whole_slab": [-5.04, -3.58], "upper_half": [-5.04, -3.58]}, "after": {"whole_slab": [-5.69, -4.34], "upper_half": [-5.69, -4.34]}}, "HSE06": {"before": {"whole_slab": [-5.24, -3.4], "upper_half": [-5.24, -3.4]}, "after": {"whole_slab": [-5.95, -4.21], "upper_half": [-5.95, -4.21]}}}, "rise_of_the_vacuum_level_over_the_held_atoms'_potential": {"r²SCAN+rVV10": 0.75, "RPBE": 0.66, "rev-vdW-DF2": 0.67, "HSE06": 0.79}}, "other_structures": {"others_that_r²SCAN+rVV10_relaxed_to_within_0.01_to_0.2_eV_a_cell": 5, "some_with_other_sites_or_bonds (which needn't be the next lowest)": [{"r²SCAN+rVV10_energy_above_this_one_eV_a_cell": 0.04, "added_atoms": "4 I bonded to 1 Si; 2 I bonded to 1 Ge. Broken bonds of the surface's own: 0."}, {"r²SCAN+rVV10_energy_above_this_one_eV_a_cell": 0.59, "added_atoms": "3 I bonded to 1 Ge; 2 I bonded to 1 Si; 1 I bonded to 1 Ge and 1 Si. Broken bonds of the surface's own: 1."}]}, "structure": {"about": "Relaxed in r²SCAN+rVV10, in Cartesian Å, and without its 54 deepest atoms.", "cell": [[11.067, 0.0, 0.0], [0.0, 11.067, 0.0], [0.0, 0.0, 30.0]], "added": ["I 2.90 8.75 13.56", "I 2.57 2.38 13.55", "I 11.03 5.61 13.51", "I 5.52 5.57 13.46", "I 8.34 2.38 13.42", "I 8.17 8.80 13.33"], "others": ["H 5.40 0.04 12.51", "H 0.11 11.03 12.46", "Si 10.51 6.08 11.17", "Si 6.07 5.05 11.15", "Ge 3.29 2.12 11.13", "Si 5.04 0.42 11.12", "Ge 7.78 3.26 11.11", "Ge 2.23 8.95 11.11", "Si 0.46 10.64 11.07", "Ge 8.79 7.84 11.06", "Ge 4.22 4.08 9.97", "Ge 1.29 6.99 9.97", "Ge 9.66 4.24 9.89", "Ge 6.82 1.40 9.88", "Si 6.96 6.84 9.87", "Si 9.79 9.64 9.85", "Si 4.09 9.78 9.83", "Si 1.45 1.29 9.81", "Si 5.52 8.30 8.64", "Ge 2.73 5.49 8.64"]}, "run_times": ["r²SCAN+rVV10 relaxation of the starting surface in our DFT code, with other functionals' single points (80 atoms): 508 s on 16 vCPUs (AMD EPYC).", "r²SCAN+rVV10 relaxations of a gas in our DFT code, with other functionals' single points, 8 runs (2 to 5 atoms): 29 to 686 s each on 8 vCPUs (AMD EPYC).", "relaxations with the treatment undone, on the learned potential PET-MAD-S (1.6): 88 s on 16 vCPUs (AMD EPYC).", "r²SCAN+rVV10 relaxations of the surfaces that products leave behind, in our DFT code, with other functionals' single points, 3 runs (78 atoms): 1,415 to 14,646 s each on 16 vCPUs (AMD EPYC, Intel Xeon).", "HSE06 single points in our DFT code, from r²SCAN+rVV10's states (80 atoms): 94 s on one H200.", "HSE06 single points in our DFT code, from r²SCAN+rVV10's states (78 atoms): 52 s on one H100.", "basin hopping on the learned potentials PET-MAD-XS and PET-MAD-S (1.6), 2 runs (80 atoms): 967 to 1,027 s each on 16 vCPUs (Intel Xeon).", "r²SCAN+rVV10 relaxations of a coverage's candidates in our DFT code, with other functionals' single points (80 atoms): 2,798 s on 16 vCPUs (AMD EPYC).", "relaxations with a learned potential, and not DFT, 2 runs (80 atoms): 1 s each on one shared H100.", "HSE06 single points in our DFT code, from r²SCAN+rVV10's states (80 atoms): 11,205 s on 32 vCPUs (Intel Xeon).", "a look for atoms to remove, on the learned potential PET-MAD-S (1.6): 87 s on 16 vCPUs (Intel Xeon)."]}